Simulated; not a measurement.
{"material": "amorphous Si₆₃Al₂₁P₁₆ oxide", "family": "silicate glasses and oxynitrides", "design": {"base": "Si", "second": "P", "second_percent": 16, "third": "Al", "third_percent": 21, "fourth": null, "fourth_percent": 0, "nitrogen": 0}, "nominal_atomic_percent": {"Al": 7.06, "O": 66.39, "P": 5.38, "Si": 21.18}, "method": "One cell of this glass, which learned potentials quenched from the melt and DFT then relaxed. One cell's values scatter about the glass's. Springs kept the hot anions from pairing. So fast a quench leaves more disorder than a real glass has, and the composition may really crystallise or unmix. VASP then calculated the cells in r²SCAN+rVV10 at one k-point, without spin. A cell counts as relaxed if no force is over 0.15 eV/Å. A learned potential proposes how the ions follow a strain or a field, and directions in which it slides are pinned. That can leave one cell's modulus a fifth too high. The moduli are Voigt's averages, an upper bound. Neighbours are counted within 1.32 times the cation's usual distance to its three nearest anions, and their means are over the cations. The mean bond length averages each kind of bond's median. The formation energy is from the elements' crystals and molecules, whose runs had their own cutoff and k-meshes, with no correction. The electrons' responses are plain r²SCAN's. The spectrum is of independent electrons on a finer mesh, with the empty bands raised by HSE06's shift. Tauc's line is fitted where α is 30,000 to 200,000 per cm, and no gap is given where it ends well below the cells' lowest transitions. The index is at 633 nm, from ε∞ in a finite field, with that spectrum's dispersion.", "check_against_measurements": {"summary": "Against measurements on dense films and bulk glasses of oxides and oxynitrides, this method's mean error, and its root-mean-square error in a change, were: density 1% low and 5% (45 cases); Young's modulus 18% low and 21% (29 cases); index 1% high and 3% (34 cases); dielectric constant κ 3% low and 37% (76 cases); Tauc gap 13% low and 23% (31 cases, and 1 with no value). Over amorphous materials of all sorts, they were 1% high and 2% for 50 bond lengths, and 1% high and 13% for 53 coordination numbers. No formation energy or thermal conductivity was compared.", "properties": {"density": {"bar": "met", "least_change_taken_as_resolved": "12%"}, "Young's modulus": {"bar": "missed, with an error in a change of 21% (23% among films), against a bar of 11% and 64% for predicting no change", "least_change_taken_as_resolved": "26%"}, "refractive index": {"bar": "missed, with an error in a change of 4.1% among films, against a bar of 3.5% and 19% for predicting no change", "least_change_taken_as_resolved": "7%"}, "dielectric constant κ": {"bar": "missed, with an error in a change of 37% (45% among films), against a bar of 15% and 90% for predicting no change", "least_change_taken_as_resolved": "57%"}, "Tauc gap": {"bar": "missed, with an error in a change of 23%, against a bar of 9% and 39% for predicting no change", "least_change_taken_as_resolved": "26%"}, "mean bond length": {"bar": "missed, with an error in a change of 2.7% among films, against a bar of 2% and 22% for predicting no change", "least_change_taken_as_resolved": "4%"}, "mean coordination number": {"bar": "missed, with an error in a change of 13% (15% among films), against a bar of 10% and 69% for predicting no change", "least_change_taken_as_resolved": "17%"}}}, "atoms_in_the_cell": {"Al": 7, "O": 65, "P": 5, "Si": 21}, "density_g_per_cm3": 2.275, "youngs_modulus_gpa": 55.849, "mean_coordination": 4.0, "mean_bond_length_angstrom": 1.633, "formation_energy_ev_per_atom": -2.919, "static_dielectric_constant": 4.099, "refractive_index": 1.472, "tauc_gap_ev": 7.163, "bulk_modulus_gpa": 27.48, "shear_modulus_gpa": 24.046, "electronic_dielectric_constant": 2.144, "hse06_gap_between_levels_at_gamma_ev": 5.969, "failures": [], "structure_from_the_learned_potential": {"cubic_cell_side_angstrom": 11.352, "positions_angstrom": {"Al": [[0.102, 2.964, 11.273], [4.592, 5.435, 1.626], [7.529, 2.723, 2.578], [10.494, 2.08, 6.122], [5.424, 4.43, 6.666], [1.534, 10.841, 2.216], [8.552, 10.785, 2.498]], "O": [[8.475, 3.889, 3.374], [6.967, 10.625, 0.045], [6.216, 3.393, 9.976], [2.867, 9.766, 1.885], [8.526, 6.395, 2.429], [3.561, 2.724, 3.305], [10.017, 3.914, 11.024], [7.519, 0.893, 2.06], [3.056, 5.949, 1.108], [8.78, 1.719, 6.043], [2.647, 1.452, 5.304], [6.867, 3.448, 7.255], [5.967, 6.448, 1.565], [0.716, 10.843, 0.638], [6.065, 5.94, 6.214], [4.896, 3.938, 0.654], [11.264, 0.974, 5.004], [1.268, 3.519, 4.182], [10.638, 5.348, 3.708], [1.219, 4.082, 0.633], [7.327, 9.556, 2.871], [0.419, 10.202, 3.371], [7.304, 3.204, 0.898], [1.777, 10.521, 6.216], [1.805, 3.67, 7.973], [7.766, 7.691, 7.153], [2.594, 6.149, 7.696], [0.178, 10.084, 8.036], [5.067, 8.93, 0.409], [4.168, 11.013, 6.652], [4.78, 3.496, 5.359], [5.113, 11.085, 1.887], [8.442, 6.081, 5.022], [10.814, 9.754, 5.707], [1.719, 1.132, 2.774], [6.591, 9.996, 7.334], [6.698, 8.01, 4.754], [5.947, 10.374, 4.804], [9.804, 6.445, 10.169], [11.075, 8.596, 10.006], [9.618, 10.628, 1.146], [0.903, 5.769, 5.704], [0.095, 6.595, 8.244], [11.223, 1.821, 7.653], [4.774, 4.877, 3.296], [2.385, 1.119, 7.954], [8.417, 4.51, 9.08], [7.834, 5.525, 0.032], [7.861, 1.799, 8.582], [7.65, 8.108, 0.547], [10.594, 1.528, 0.654], [4.413, 4.325, 8.011], [5.63, 1.581, 0.171], [0.969, 2.173, 9.999], [5.987, 2.644, 3.362], [10.564, 3.759, 5.777], [4.99, 8.8, 3.114], [9.283, 10.984, 3.995], [1.235, 8.201, 6.639], [8.97, 9.56, 8.554], [2.909, 4.888, 10.061], [6.282, 1.058, 6.417], [6.689, 8.691, 9.544], [1.049, 6.496, 10.805], [10.352, 11.116, 10.189]], "P": [[4.785, 3.464, 3.842], [0.647, 9.609, 6.651], [6.006, 3.099, 0.124], [10.69, 0.042, 0.355], [6.27, 9.173, 3.882]], "Si": [[10.818, 10.904, 4.427], [2.94, 4.726, 8.467], [9.018, 5.391, 3.625], [7.541, 1.872, 6.956], [2.125, 2.158, 3.912], [6.301, 0.369, 1.033], [7.393, 3.338, 8.857], [7.515, 8.943, 8.161], [10.417, 9.813, 9.224], [7.283, 6.857, 5.825], [2.754, 0.464, 6.552], [4.411, 9.61, 1.747], [2.043, 5.313, 0.034], [1.206, 2.206, 8.432], [1.188, 6.574, 7.056], [0.188, 4.57, 4.835], [6.582, 9.038, 11.133], [11.259, 6.992, 9.818], [7.497, 6.602, 1.186], [9.088, 5.054, 10.486], [5.727, 10.914, 6.349]]}}, "structure_relaxed_by_dft": {"cubic_cell_side_angstrom": 11.294, "positions_angstrom": {"Al": [[0.137, 2.98, 0.061], [4.551, 5.487, 1.643], [7.562, 2.736, 2.492], [10.49, 2.145, 6.079], [5.42, 4.369, 6.654], [1.502, 10.74, 2.231], [8.466, 10.721, 2.541]], "O": [[8.574, 3.882, 3.231], [6.852, 10.61, 0.014], [6.031, 3.191, 9.907], [2.794, 9.636, 1.863], [8.583, 6.409, 2.338], [3.643, 2.61, 3.273], [10.027, 3.998, 11.279], [7.429, 0.879, 2.088], [3.049, 6.069, 1.081], [8.788, 1.818, 6.012], [2.636, 1.516, 5.322], [6.801, 3.33, 7.257], [5.991, 6.406, 1.633], [0.679, 10.769, 0.659], [6.126, 5.837, 6.194], [4.873, 4.003, 0.662], [11.21, 1.031, 4.942], [1.367, 3.548, 4.101], [10.697, 5.384, 3.628], [1.341, 4.048, 0.722], [7.246, 9.486, 2.875], [0.391, 10.137, 3.408], [7.258, 3.138, 0.796], [1.755, 10.593, 6.289], [1.738, 3.768, 7.972], [7.773, 7.663, 7.063], [2.66, 6.205, 7.652], [0.251, 9.912, 8.119], [4.998, 8.848, 0.335], [4.17, 11.056, 6.705], [4.775, 3.476, 5.325], [5.048, 10.927, 1.927], [8.47, 6.046, 4.929], [10.755, 9.803, 5.791], [1.744, 1.088, 2.767], [6.575, 9.964, 7.211], [6.633, 7.884, 4.689], [5.699, 10.172, 4.737], [9.694, 6.195, 9.815], [10.795, 8.472, 10.063], [9.523, 10.584, 1.18], [1.014, 5.803, 5.634], [0.17, 6.722, 8.144], [11.197, 1.83, 7.609], [4.582, 4.898, 3.305], [2.42, 1.245, 7.996], [8.42, 4.038, 9.227], [7.763, 5.519, 11.272], [7.64, 1.512, 8.467], [7.596, 8.101, 0.5], [10.53, 1.521, 0.702], [4.38, 4.291, 7.978], [5.432, 1.585, 0.345], [0.912, 2.246, 9.995], [6.044, 2.83, 3.302], [10.614, 3.812, 5.714], [4.932, 8.595, 3.017], [9.196, 10.92, 4.04], [1.321, 8.244, 6.506], [8.922, 9.576, 8.447], [2.913, 4.949, 10.027], [6.322, 1.006, 6.074], [6.648, 8.67, 9.431], [0.915, 6.391, 10.759], [10.273, 11.06, 10.169]], "P": [[4.77, 3.486, 3.812], [0.679, 9.615, 6.679], [5.891, 3.058, 0.145], [10.602, 0.039, 0.391], [6.166, 9.023, 3.822]], "Si": [[10.741, 10.878, 4.45], [2.935, 4.774, 8.436], [9.077, 5.394, 3.525], [7.482, 1.79, 6.832], [2.165, 2.143, 3.877], [6.196, 0.346, 1.081], [7.261, 3.053, 8.861], [7.487, 8.921, 8.054], [10.323, 9.738, 9.222], [7.305, 6.786, 5.758], [2.762, 0.567, 6.594], [4.336, 9.466, 1.701], [2.036, 5.334, 0.064], [1.189, 2.285, 8.435], [1.271, 6.637, 6.972], [0.297, 4.609, 4.76], [6.516, 9.012, 11.017], [11.116, 6.908, 9.725], [7.488, 6.595, 1.15], [9.028, 4.903, 10.481], [5.674, 10.845, 6.233]]}}, "run_times": ["melt and quench on the learned potential PET-MAD-S 1.6 (with VASP's single points, to correct its pressure), 6 runs (96 to 98 atoms): 5,807 to 12,824 s each on 4 vCPUs (AMD EPYC).", "r²SCAN+rVV10 relaxation in VASP, 6 runs (96 to 98 atoms): 258 to 2,753 s each on 16 vCPUs (AMD EPYC, Intel Xeon).", "r²SCAN response to a field in VASP, 4 runs (96 to 98 atoms): 1,095 to 1,918 s each on 16 vCPUs (AMD EPYC, Intel Xeon).", "r²SCAN+rVV10 force constants in VASP, 4 runs (96 to 98 atoms): 519 to 702 s each on 16 vCPUs (AMD EPYC).", "r²SCAN+rVV10 elastic constants in VASP, 6 runs (96 to 98 atoms): 699 to 1,317 s each on 16 vCPUs (AMD EPYC, Intel Xeon).", "HSE06 levels in VASP, 4 runs (96 to 98 atoms): 149 to 247 s each on 16 vCPUs (AMD EPYC, Intel Xeon).", "r²SCAN optical spectrum in VASP, 4 runs (96 to 98 atoms): 398 to 688 s each on 16 vCPUs (AMD EPYC, Intel Xeon).", "r²SCAN response to a field in VASP (again, by damped steps, as the Born charges had missed their sum rule) (98 atoms): 3,136 s on 16 vCPUs (AMD EPYC)."]}